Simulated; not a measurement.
{"film": "amorphous InGaZnO₄ (cooled at 270 K/ps)", "defect": "one H in an oxygen vacancy", "method": "Plane-wave PAW DFT in VASP 6.6.1, with the potentials In_d, Ga_d_GW, Zn, O and H, at 450 eV, in a periodic amorphous cell of about 72 metal atoms, made self-consistent at the one k-point (¼, ¼, ¼). Each run begins with a rough one in PBEsol, which in a charged cell gives a BRMIX warning, as it starts from neutral atoms. Every run is a single point at a structure that r²SCAN relaxed in our DFT code, in a cell that a learned potential had quenched. A defect's structure is a minimum from a search about one site. It needn't be the lowest there, nor its charge the stable one. The cell has one defect for about 100 O, and a uniform background cancels any charge. Its O are matched to the perfect film's by the least movement, which also names any vacant site, and a distance from the defect is from the nearest of that site and its H. r²SCAN and LAK are meta-GGAs, and HSE06 is a screened hybrid. A shift is a core electron's binding energy, as XPS sees it, less its element's mean in the perfect cell. An initial-state shift has no hole, and is that of the depth of r²SCAN's 1s level, for the metals too. A shift with the hole comes from the cost in total energy of taking an electron from one atom's O 1s, In 3d, Ga 2p or Zn 2p shell and out of the cell, while the valence electrons relax, without spin, and the atoms and the other core electrons are held. That cost less the 1s level's depth is set against its mean over eight O, or two atoms of that metal, drawn at random from the perfect cell, and the difference is added to the initial-state shift. A defect's cell is aligned with the perfect one on the levels of the half of the atoms that lie furthest from the defect. The atoms described are any hydroxyl's O, the nearest metal to any H on metal and, where electrons are trapped, the nearby metal or pair of metals whose spheres gain most s electrons in r²SCAN. Beside an H, those must also match the metals that hold the electrons in our DFT code. If that leaves no O or no metal, the most changed one is added, which is that within 4 Å whose 1s level the defect moves most, up or down. In, Ga and Zn count as bonded to O within 2.65, 2.35 and 2.5 Å, and to H within 2.45, 2.2 and 2.25, and H to O within 1.3.", "film's_making": "The film is modelled by 8 cubic, periodic and stoichiometric cells of 168 atoms, with no surface and no hydrogen of their own. A learned potential cooled each from a melt, at 270 K/ps from 1,900 to 700 K, at no pressure. r²SCAN relaxed the cells to zero pressure, though a cube keeps a shear stress of about 1 GPa, and aged them: it put a vacancy (neutral, and +2) or a proton at each O, or a hydride beside each metal atom, relaxed, undid that and relaxed again, and kept any form that was over 0.04 eV lower with no O–O or metal–metal bond. A wider search can still find lower ones. A sputtered or ALD film isn't made so, and its structure may differ.", "known_errors": "An initial-state shift can have the wrong sign beside a defect: in our first 450 or so defects, r²SCAN's hole added 0.4 to 1.0 eV at a hydroxyl, and took 0.3 to 1.0 eV from a metal with trapped electrons, 0.2 ± 0.1 from a hydride's metal and 0.1 ± 0.2 from an O beside a vacancy. Beside a charged defect that was alone, with no free carriers, the shifts would be roughly 0.2 eV higher for each positive charge and lower for each negative one, which can be 100% of them, and that isn't added. The few drawn atoms leave the zero of the shifts with a hole unsure by about 0.04 eV, or 8% of a shift of 0.5 eV. In five defects' cells, a cutoff of 600 eV or four k-points moved r²SCAN's shifts by at most 0.01 eV, or 2% of their mean size. Between gases, such shifts were within about 5% of those of PySCF with all electrons, though each metal had only two or three gases. No larger cell was tried, and no second code has repeated a film.", "lab_check": "Against hydroxyls' measured O 1s shifts in eight crystalline hydroxides and oxyhydroxides, r²SCAN's were 14% (0.16 eV) off on average, mostly too small, which passes our bar of 25%. LAK's and HSE06's were 12% off. In amorphous InGaZnO₄, ZnGa₂O₄ and ZnAl₂O₄, seven separations of O 1s from a metal's line, less the same in that metal's own oxide, were 92% (0.23 eV) off in r²SCAN, which misses that bar, though the sources themselves scatter by 0.1 to 0.3 eV. The shifts of metal–metal bonds in GaSe and InSe had the right sign and were 33% too small, but are too few for a test. No shift at a vacancy or a hydride was checked.", "series": "XPS shifts: single H atoms in oxygen vacancies in amorphous InGaZnO₄ (cooled at 270 K/ps)", "cell": {"name": "cell 4, site 79", "atoms_with_no_defect": "In24 Ga24 Zn24 O96", "side_Å": 12.87, "film's_density_g/cm³": 5.75}, "charge": "−1", "hydrogen_is": "H on metal", "metals_about_the_vacant_site_in_the_perfect_film": "InGaZn2", "atoms_within_4_Å_of_the_defect_or_described_below,_by_their_numbers_in_this_cell,_xyz_in_Å": "the vacant site: 0.55 -0.18 -0.45; H 167: 0.00 0.00 0.00; Zn 61: -0.87 -1.25 -0.49; Zn 58: -1.20 1.28 -0.03; In 13: 1.33 0.82 -2.05; Ga 26: 2.69 -0.40 -0.17; O 81: -2.57 -0.05 -0.60; O 165: -0.35 -2.42 1.09; O 113: -0.29 2.26 -1.46; O 161: -1.00 1.72 1.87; O 106: 2.41 0.17 1.57; In 12: 1.05 1.67 2.30; O 139: -0.25 0.23 -3.35; O 73: 2.73 -2.33 -0.48; O 87: -1.14 -2.84 -1.49; Ga 27: -1.53 -2.12 2.39; O 133: -2.69 -0.65 2.30; O 121: 2.40 -0.93 -3.58; O 122: 1.77 3.15 0.94; O 148: 3.28 2.36 -1.41; Zn 52: 0.47 3.80 -0.52; Zn 67: -0.34 -3.95 -0.05; Zn 60: -1.29 1.90 -3.20; Ga 47: -2.22 1.00 3.07; O 98: 4.49 -0.19 -0.78", "about_this_form": ["In r²SCAN this form's highest filled level lies over the conduction edge or within 0.3 eV of it, so in a larger cell the band may take its electrons.", "Its H is bonded as at charge +1, and metals nearby trap the two further electrons. Except in Ga-rich films with no In, such forms nearly always lie over their site's form at +1 in HSE06, even with the Fermi level at the conduction edge.", "The film doesn't go back once this defect is undone, so its changes include a lasting rearrangement."], "atoms": [{"line": "O 1s of atom 165", "is": "the most changed O within 4 Å", "neighbours_(and_how_many_O_each_metal_has)": "Ga at 1.78 Å (4 O), Zn at 1.91 Å (4 O), Zn at 2.03 Å (3 O)", "from_the_defect_Å": 2.67, "in_the_perfect_film": "Ga at 1.83 Å (4 O), Ga at 1.88 Å (4 O), Zn at 1.97 Å (4 O)", "moved_from_there_Å": 0.45, "initial-state_shift_in_r²SCAN_eV": -0.42, "of_which_the_change_from_the_perfect_film_eV": -0.89, "shift_with_the_hole_eV": {"r²SCAN": -0.25, "LAK": -0.25, "HSE06": -0.27}}, {"line": "Zn 2p of atom 61", "is": "the nearest metal to an H on metal", "neighbours": "O at 1.90, 2.03 and 2.09 Å; H at 1.60 Å; nearest metal Zn at 2.60 Å", "from_the_defect_Å": 1.6, "in_the_perfect_film": "O at 1.88, 1.96, 2.05 and 2.07 Å; nearest metal Zn at 2.75 Å", "moved_from_there_Å": 1.16, "initial-state_shift_in_r²SCAN_eV": 0.38, "of_which_the_change_from_the_perfect_film_eV": 0.34, "shift_with_the_hole_eV": {"r²SCAN": 0.01, "LAK": 0.0, "HSE06": -0.03}}, {"line": "In 3d of atom 13", "is": "a metal with a share of the trapped electrons", "neighbours": "O at 2.13, 2.21, 2.25, 2.55 and 2.56 Å; nearest metal Ga at 2.62 Å", "from_the_defect_Å": 2.05, "in_the_perfect_film": "O at 2.13, 2.14, 2.20, 2.23, 2.23 and 2.24 Å; nearest metal Zn at 3.03 Å", "moved_from_there_Å": 0.17, "s_electrons_gained_in_r²SCAN": 0.16, "initial-state_shift_in_r²SCAN_eV": -0.17, "of_which_the_change_from_the_perfect_film_eV": -0.04, "shift_with_the_hole_eV": {"r²SCAN": -0.59, "LAK": -0.61, "HSE06": -0.68}}, {"line": "Ga 2p of atom 26", "is": "a metal with a share of the trapped electrons", "neighbours": "O at 1.85, 1.92 and 1.95 Å; nearest metal In at 2.62 Å", "from_the_defect_Å": 2.16, "in_the_perfect_film": "O at 1.84, 1.84, 1.88 and 1.88 Å; nearest metal Zn at 3.14 Å", "moved_from_there_Å": 1.76, "s_electrons_gained_in_r²SCAN": 0.11, "initial-state_shift_in_r²SCAN_eV": -0.14, "of_which_the_change_from_the_perfect_film_eV": -0.31, "shift_with_the_hole_eV": {"r²SCAN": -0.64, "LAK": -0.72, "HSE06": -0.67}}], "other_atoms_within_4_Å": {"columns": "the atom (and its neighbours), its distance from the defect in Å, its initial-state shift in r²SCAN, and the change in that from the perfect film, in eV", "rows": ["Zn 58 (3 O and 1 H, was 4 O) 1.76 0.39 0.05", "O 81 (GaZn3) 2.64 -0.05 -0.29", "O 113 (InZn3) 2.71 -0.08 -0.03", "O 161 (InGaZn) 2.73 0.18 -0.18", "O 106 (InGa2) 2.77 -0.24 -0.65", "In 12 (5 O) 3.03 0.16 -0.17", "O 139 (In2Zn, was In2Zn2) 3.03 -0.93 -0.55", "O 73 (InGa2) 3.05 0.46 -0.15", "O 87 (InZn3) 3.32 -0.42 -0.22", "Ga 27 (4 O) 3.54 -0.39 -0.42", "O 133 (Ga2Zn2) 3.60 0.06 -0.18", "O 121 (In4, was In3) 3.70 -0.17 -0.06", "O 122 (In2Zn2) 3.73 0.08 -0.06", "O 148 (In3Ga) 3.85 -0.15 -0.36", "Zn 52 (4 O) 3.87 -0.51 -0.06", "Zn 67 (4 O) 3.89 0.01 -0.15", "Zn 60 (4 O) 3.91 -0.24 -0.26", "Ga 47 (4 O) 3.92 -0.24 -0.16", "O 98 (Ga2Zn, was InGaZn) 3.95 -0.12 0.32"]}, "initial-state_shifts_in_r²SCAN_of_the_cell's_95_O": {"mean_change_from_the_perfect_film_of_the_13_within_4_Å_eV": -0.25, "greatest_eV": {"here": 0.83, "at_the_same_sites_in_the_perfect_film": 0.72}, "number_over_+0.8_eV": {"here": 1, "at_the_same_sites_in_the_perfect_film": 0}}, "rough_addition_to_the_shifts_beside_the_defect_if_it_were_alone,_with_no_background_or_free_carriers,_as_a_point_charge_in_the_film's_calculated_static_permittivity_eV": -0.21, "mean_seconds_for_one_hole_on_16_vCPUs,_with_the_last_two_starting_from_r²SCAN's_orbitals": {"the start in PBEsol": 257, "r²SCAN": 436, "LAK": 548, "HSE06": 2698}, "run_times": ["r²SCAN ground state, with core levels and field gradients, in VASP, 2 runs (168 atoms): 435 to 773 s each on 16 vCPUs (Intel Xeon).", "single points with a core hole in r²SCAN, then LAK, then HSE06, in VASP, 4 runs (168 atoms): 3,459 to 4,236 s each on 16 vCPUs (AMD EPYC, Intel Xeon).", "LAK ground state, with core levels and field gradients, in VASP (168 atoms): 818 s on 16 vCPUs (Intel Xeon).", "HSE06 ground state, with core levels and field gradients, in VASP (168 atoms): 2,478 s on 16 vCPUs (Intel Xeon)."]}